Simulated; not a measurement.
{"formula": "WSe2", "space_group": "P6_3/mmc", "property": "point defect", "of": {"defect": "interstitial Mg"}, "method": {"name": "DD-RSH-CAM supercell at one k-point, with the atoms relaxed from where r²SCAN+rVV10 left them after a search in PBEsol, and corrected for its size, with r²SCAN+rVV10's changes of energy in a larger supercell of 114 atoms", "program": "VASP 6.6.1, with our DFT code for the band gap and the permittivities, and pydefect 0.10.1 for the correction", "known_error": "This sort of defect wasn't checked systematically, but donors' levels deeper than 0.1 eV were 0.4 eV from measured ones on average, and anion vacancies' 0.2 eV; those tests had no larger supercell and no relaxation in the hybrid. This method failed a later check on impurities of many sorts, though it would have passed without the cases in Ge. It missed 6 of 24 measured levels, and we allowed at most a fifth. With each missed one put at a band edge, it was off by 19% of the gap on average, and a guess of mid-gap by 28%. That leaves out 82 more, which it hadn't settled or hadn't been run for. Of the 17 in hosts other than Ge it missed 3, and was off by 14%, against that guess's 25%."}, "notes": ["Charges from +2 to 0 were calculated, in a supercell of 54 atoms whose images lie 9.9 Å apart. There, at one mean-value k-point, away from Γ, VASP relaxed nine defect structures with PBEsol, and then, with r²SCAN+rVV10, the best at each charge that the defect held. A relaxation stops, often at its first step in the second functional, once it is predicted to gain under 4 meV more in the first or 8 meV in the second, and that gain is counted. One that runs out of steps may have up to 50 meV left. The size correction (after Kumagai and Oba) uses a static permittivity of 6.4 to 14.6 by axis.", "Only its likeliest places were calculated, so a lower one may have been missed. Only the nearest neighbours are listed, so longer bonds may be left out.", "The remaining notes are on the crystal's structure and ground state.", "The gap in r²SCAN+rVV10 is typically 20 to 30% too narrow, by our tests."], "caution": "Some of these results are doubtful; see the notes after them.", "values": {"host_band_gap_eV": 1.52, "stable_charges": [2, 1, 0], "further_charges_may_be_stable": true, "transition_levels": [{"charges": "+2/+1", "above_valence_band_eV": null, "below_conduction_band_eV": null}, {"charges": "+1/0", "above_valence_band_eV": null, "below_conduction_band_eV": null}]}, "structure": {"cell": {"a": 3.3, "c": 13.149}, "sites": [["W", "2c", "1/3", "2/3", 0.25], ["Se", "4f", "1/3", "2/3", 0.6233]], "relaxed_in": "r²SCAN+rVV10", "starting_structure": "a measured one from the Crystallography Open Database"}, "ground_state": {"method": "r²SCAN+rVV10", "program": "our DFT code", "energy_above_hull_meV_per_atom": 0, "magnetic_order": "none"}, "notes_on_the_results": {"notes": ["VASP then relaxed the perfect cell and three of the defect's structures in DD-RSH-CAM, on the same lattice but without dispersion forces. The perfect cell's atoms moved by up to 0.02 Å, which gained 0.21 eV, and the defect's structures were given the same moves beforehand. The valence-band top is the perfect cell's highest level, moved by r²SCAN's step from its k-point to the true top. The gap of 1.52 eV is DD-RSH-CAM's by our DFT code on r²SCAN's structure, plus the 0.02 eV by which relaxing widened it at the cell's k-point. These values leave out spin–orbit coupling, which narrows the ground state's gap by 0.08 eV. DD-RSH-CAM's share of exact exchange falls from 100% at short range to 8% at long range, which is the inverse of the crystal's electronic permittivity, and is half way between at 0.4 Å. Where a band edge is made of d levels whose shell isn't full, DD-RSH-CAM's gap can be far too wide: by 1 to 3 eV in the monoxides from MnO to NiO (Liu et al., 2020, J. Phys.: Condens. Matter 32, 015502). In our tests it is 0.7 eV too wide in TiO₂, whose shell is empty, and in LiCoO₂, whose cobalt has no moment, it is 6.5 eV where HSE06 gives 4.2.", "A carrier is widely spread in the hybrid. In so small a cell its exchange with itself and the size correction then make its level too deep, so that isn't settled.", "With r²SCAN+rVV10, VASP also relaxed the states that are stable or nearly so in a larger supercell, of 114 atoms whose images lie 14.4 Å apart, and corrected them likewise. That changed their energies by +0.22 eV at +2, +0.02 eV at +1 and −0.11 eV at 0. DD-RSH-CAM wasn't run in that cell, and its energies at those charges are given the same changes. A still larger cell might move a level by up to as much again, either way.", "As the Fermi level rises through the gap, the defect's charge goes from +2 to +1, then 0. (+2/+1) isn't settled, and came out 1.08 eV above the valence-band top and 0.44 eV below the conduction-band bottom. (+1/0) isn't settled, and came out 1.31 eV above the valence-band top and 0.21 eV below the conduction-band bottom. No negative state was found to be stable in the gap.", "Counting from the valence-band top, the study from r²SCAN+rVV10's energies, in HSE06's gap of 1.5 eV, has (+2/+1) at 1.19 eV; (+1/0) at 1.41 eV. That puts (+2/+1) 0.31 eV and (+1/0) 0.09 eV below HSE06's conduction-band bottom. Not all of that study's levels are settled.", "At a charge of +2, it has 6 Se at 2.60 Å. At a charge of +1, with one unpaired electron, it has 6 Se at 2.61 Å. At a charge of 0, it has 6 Se at 2.61 Å.", "The defect's own relaxation in DD-RSH-CAM gained 0.01 eV at +2, 0.01 eV at +1 and 0.01 eV at 0. At a charge of 0 a carrier has a wide orbital, which in so small a cell gains up to 0.15 eV too much by exchange with itself, so it may be bound that much less.", "The following capture's numbers are only for information, and aren't settled, since its level isn't. At a charge of +1 the defect can capture a hole from the valence-band top, which frees 1.08 eV. The atoms then move, by 1.3 amu^½ Å in mass-weighted distance, and give 0.02 eV to phonons, so the emission peaks at 1.06 eV. They relax too little within the cell for the phonons' energy to be told from noise, but by a classical estimate the band is 0.08 eV wide at half its height at 300 K. As it came, that energy is 19 meV, for a Huang–Rhys factor of 1.1, which is only for information. The two states' parabolas cross 13.7 eV up, which is the classical barrier to capture without light. Any error in DD-RSH-CAM's gap passes into these energies.", "No run was made at a negative charge, since the search stops where PBEsol shows no level of the defect's own for more electrons, so such a state isn't ruled out.", "The functionals r²SCAN+rVV10, HSE06 and DD-RSH-CAM agree that this defect can turn positive (a donor level), and that it is stable at a charge of +2, +1 and 0. A level counts here however deep it is, and needn't dope the crystal. Further charges may be stable in each. No level has a value in two of them. These results aren't independent: each hybrid starts from r²SCAN+rVV10's structures and spins and tries no other charge, and r²SCAN+rVV10 takes HSE06's band edges.", "Across a series of dopants between the atoms in this crystal, r²SCAN+rVV10, HSE06 and DD-RSH-CAM mostly agree on the trend of the levels that all three give as values. Among 8 dopants, 18 pairs of those levels have the same charges and lie at least 5% of the gap apart in some functional, and all three put 17 of these pairs in the same order. That leaves out any level that one of them doesn't settle, on which they may agree less. On whether a dopant can turn positive, negative, both or neither anywhere in the gap, they agree for 10 of the 11 whose stable charges all three give."]}, "run_times": {"this_property": ["Our DFT code, r²SCAN DFPT permittivity and Born charges with their ground state (6 atoms, 128 k-points, further k-points of its own for the field's response): 41 s on 4 vCPUs (Intel Xeon).", "Our DFT code, RPA@r²SCAN dielectric matrix at one q-point with its ground state (6 atoms, 9 k-points, 1,113 empty bands, 150 eV screening cutoff): 21 s on 16 vCPUs (Intel Xeon).", "Our DFT code, DD-RSH-CAM single point (6 atoms, 128 k-points): 33 s on 16 vCPUs (Intel Xeon).", "Our DFT code, DD-RSH-CAM's screened stand-in single point with band energies (6 atoms, 128 k-points, bands at 3 k-points): 23 s on 16 vCPUs (AMD EPYC).", "Our DFT code, r²SCAN single point, 2 runs (6 atoms): 4 s (363 k-points) and 6 s (98 k-points) on 4 vCPUs.", "Our DFT code, r²SCAN single point with band energies, 3 runs (6 atoms): from 4 s (98 k-points, bands at 27 k-points) to 15 s (243 k-points, bands at 4 k-points) on 4 vCPUs, summing to 28 s.", "Our DFT code, HSE06 single point with band energies (6 atoms, 128 k-points, bands at 3 k-points): 21 s on 16 vCPUs (AMD EPYC).", "Our DFT code, r²SCAN DFPT Γ-point phonons, permittivity and Born charges with their ground state (6 atoms, 128 k-points, further k-points of its own for the field's response): 44 s on 4 vCPUs (AMD EPYC 9R45).", "pydefect, finite-size charge corrections, 13 runs: 2 to 4 s each on 4 vCPUs (AMD EPYC), summing to 32 s.", "Its runs, timed or not, include those on the perfect crystal, and the semilocal search for the defect's structures."]}}